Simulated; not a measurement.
{"formula": "BaSrAu10", "space_group": "Pmmm", "property": "relaxed structure and formation energy", "method": {"name": "r²SCAN", "program": "dft", "known_error": "On alloys and other crystals with few anions or none in our tests, it missed measured formation enthalpies by 0.05 eV per atom and volumes by 1.5% on average. Its competing phases and elements may have used any of our builds. Put on one zero, their energies agreed within 0.13 meV per atom in nine of ten, but about one magnetic run in fifty ended in another state."}, "notes": ["A learned potential took the relaxation's first steps, and DFT finished it. No distortion of lower symmetry was looked for, except any that an order of spins or orbitals brings, so the crystal may be unstable against one.", "The values with spin–orbit coupling rest on a further run, with no atom moved. All the others leave it out.", "The hull is built from a list of measured and predicted phases of these elements, in the same method. Most of those were relaxed by a learned potential and then loosely by DFT, which in a few left the potential's cell as it was.", "In our tests the cohesive energies of 22 transition metals missed by 0.4 eV per atom on average, and a compound carries its elements' errors in proportion.", "The states at the Fermi level are averaged over about 0.1 eV.", "A label such as Au1 counts that element's sites, in the structure's order.", "The formation energy is relative to bcc Ba, fcc Sr (ferromagnetic in r²SCAN, unlike the real metal; the moments lower that metal by about 8 meV per Sr atom) and fcc Au.", "Our list of phases has no other structure of this formula, so none was compared."], "structure": {"cell": {"a": 4.582, "b": 5.742, "c": 9.927}, "sites": [["Ba", "1a", 0, 0, 0], ["Sr", "1g", 0, 0.5, 0.5], ["Au", "1d", 0.5, 0, 0.5], ["Au", "1f", 0.5, 0.5, 0], ["Au", "2q", 0, 0, 0.3381], ["Au", "2r", 0, 0.5, 0.1725], ["Au", "4v", 0.5, 0.2511, 0.2528]], "relaxed_in": "r²SCAN", "before_relaxation": {"source": "a calculated one from the Alexandria database", "space_group": "Pmmm", "cell": {"a": 4.605, "b": 5.834, "c": 10.066}, "sites": [["Ba", "1a", 0, 0, 0], ["Sr", "1g", 0, 0.5, 0.5], ["Au", "1d", 0.5, 0, 0.5], ["Au", "1f", 0.5, 0.5, 0], ["Au", "2q", 0, 0, 0.3383], ["Au", "2r", 0, 0.5, 0.1733], ["Au", "4v", 0.5, 0.251, 0.2527]]}}, "values": {"formation_energy_eV_per_atom": -0.486, "energy_above_hull_meV_per_atom": 0, "cohesive_energy_eV_per_atom": 3.66, "band_gap_eV": 0.0, "states_at_fermi_level_per_eV_per_atom": 0.38, "unenhanced_sommerfeld_coefficient_mJ_per_K2_per_mol_of_atoms": 0.89, "density_g_per_cm3": 13.95, "volume_Å3_per_atom": 21.77, "magnetic_order": "none", "formation_energy_with_spin_orbit_eV_per_atom": -0.491, "band_gap_with_spin_orbit_eV": 0.0, "states_at_fermi_level_with_spin_orbit_per_eV_per_atom": 0.4, "dimensions_of_bonding": 3, "is_polar": false, "nearest_neighbours_Å": {"Au–Au": 2.8, "Sr–Au": 3.25, "Ba–Au": 3.34}, "neighbours": {"Ba": "18 Au at 3.34 to 3.69 Å", "Sr": "18 Au at 3.25 to 3.67 Å", "Au1": "8 Au (4 at 2.80 and 4 at 2.85 Å) and 4 Sr at 3.67 Å [icosahedron]", "Au2": "8 Au (4 at 2.86 and 4 at 2.89 Å) and 4 Ba at 3.67 Å [icosahedron]", "Au3": "9 Au (6 at 2.80 to 2.84 and 3 at 3.21 to 3.31 Å), 2 Sr at 3.29 Å and 1 Ba at 3.36 Å", "Au4": "9 Au (6 at 2.82 to 2.86 and 3 at 3.31 to 3.43 Å), 1 Sr at 3.25 Å and 2 Ba at 3.34 Å", "Au5": "8 Au at 2.82 to 2.89 Å, 2 Sr at 3.65 Å and 2 Ba at 3.69 Å [icosahedron]"}, "lowest_mixture_of_other_formulas": [{"formula": "BaAu5", "space_group": "P6/mmm", "share_of_atoms": 0.5, "formation_energy_eV_per_atom": -0.486, "structure_is_from": "the Materials Project"}, {"formula": "SrAu5", "space_group": "P6/mmm", "share_of_atoms": 0.5, "formation_energy_eV_per_atom": -0.482, "structure_is_from": "the Materials Project"}], "energy_above_that_mixture_meV_per_atom": -2}, "notes_on_the_results": {"notes": ["The relaxed crystal is itself among the listed phases, one from Alexandria.", "No lower state came from starting with parallel spins."]}, "run_times": {"relaxation_and_ground_state": ["The learned potential PET-MAD, first guess at the structure, which DFT may not use (12 atoms): 13 s on 4 vCPUs (AMD EPYC).", "r²SCAN single point, 4 runs (12 atoms): from 17 s (36 k-points, spin-polarised) to 31 s (120 k-points, spin-polarised, light settings) on 4 vCPUs (AMD EPYC), summing to 91 s.", "r²SCAN single point (12 atoms, 336 k-points): 13 s on 16 vCPUs (AMD EPYC).", "r²SCAN relaxation (12 atoms, 150 k-points, 5 steps): 14 s on 16 vCPUs (AMD EPYC).", "r²SCAN single point with band energies (12 atoms, 180 k-points, bands at 177 k-points): 17 s on 16 vCPUs (AMD EPYC).", "r²SCAN single point with density of states (12 atoms, 105 k-points, 840-point k-mesh for the density of states): 15 s on 16 vCPUs (AMD EPYC).", "r²SCAN+SOC single point with density of states (12 atoms, 105 k-points, 840-point k-mesh for the density of states): 68 s on 16 vCPUs (AMD EPYC).", "Together these used 41 vCPU-minutes."]}}